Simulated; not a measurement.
{"formula": "Li6GeBr8", "space_group": "Fm-3m", "property": "phonon spectrum", "method": {"name": "harmonic phonons by finite displacements in r²SCAN", "program": "The DFT code for the forces and phonopy 4.13 for the interpolation, with our own scripts for the force constants and sums", "known_error": "In our tests of r²SCAN on insulators without moments, the highest optical frequency at Γ, without any longitudinal shift, was typically 1.3% from the measured one (91 crystals) and the entropy at 298 K 1.2% (62), with nine in ten within about 6 and 4%, but one soft polar mode was 30% too low."}, "notes": ["The force constants are from frozen waves at 6 distinct wavevectors, on a superlattice that is at least 22 Å across.", "The LO–TO splitting is from Born charges and ε∞ found by perturbation theory with r²SCAN.", "The sums over the modes are given whether or not the crystal survives to each temperature, and leave out anharmonicity and thermal expansion.", "An instability between the calculated wavevectors could be missed, as could a weak one to a uniform strain.", "The Debye temperature is that of a Debye spectrum with the same mean frequency, and can lie far from the usual one, which rests on the sound waves.", "The dispersion's lines are in the reciprocal axes of the conventional cell, and run from Γ up to the wave that doubles the primitive cell. A point with * is interpolated, which is least sure for the lowest branches, and can make a real mode imaginary. At ζ = 0 the longitudinal modes have their shift for that direction.", "The remaining notes are on the crystal's structure and ground state.", "The gap of a halide in r²SCAN is typically 25 to 35% too narrow, by our tests."], "values": {"has_imaginary_modes": false, "highest_frequency_cm-1": 348, "optical_frequencies_at_gamma_cm-1": [61, 61, 61, 62, 62, 62, 69, 69, 69, 76, 76, 76, 93, 93, 93, 109, 109, 109, 116, 116, 120, 120, 120, 143, 143, 143, 144, 145, 145, 145, 167, 167, 167, 168, 168, 173, 173, 173, 302, 302, 302, 348], "frequencies_at_zone_boundary_cm-1": {"L": [39, 39, 52, 52, 63, 63, 67, 69, 75, 76, 76, 79, 79, 88, 88, 96, 96, 100, 100, 109, 109, 109, 109, 109, 120, 120, 137, 146, 152, 152, 157, 157, 164, 164, 169, 170, 170, 219, 219, 240, 240, 244, 248, 299, 311], "X": [51, 51, 56, 56, 59, 59, 61, 66, 76, 83, 83, 87, 87, 89, 89, 89, 96, 96, 101, 101, 105, 113, 113, 113, 123, 135, 144, 144, 147, 156, 156, 158, 158, 160, 161, 164, 171, 171, 212, 242, 247, 247, 255, 291, 292]}, "dispersion_cm-1": {"(ζ, 0, 0)": {"ζ = 0": [0, 0, 0, 61, 61, 61, 62, 62, 62, 69, 69, 69, 76, 76, 76, 93, 93, 100, 109, 109, 109, 116, 116, 120, 120, 120, 143, 143, 143, 145, 145, 145, 166, 167, 167, 168, 168, 173, 173, 173, 287, 302, 302, 307, 348], "ζ = 1/2": [31, 31, 46, 60, 60, 61, 65, 65, 70, 71, 71, 73, 81, 81, 82, 97, 97, 100, 106, 106, 114, 114, 115, 115, 118, 128, 140, 144, 144, 148, 148, 161, 165, 166, 166, 166, 171, 171, 188, 197, 276, 276, 279, 300, 320], "ζ = 1": [51, 51, 56, 56, 59, 59, 61, 66, 76, 83, 83, 87, 87, 89, 89, 89, 96, 96, 101, 101, 105, 113, 113, 113, 123, 135, 144, 144, 147, 156, 156, 158, 158, 160, 161, 164, 171, 171, 212, 242, 247, 247, 255, 291, 292]}, "(ζ, ζ, 0)": {"ζ = 0": [0, 0, 0, 61, 61, 61, 62, 62, 62, 69, 69, 69, 76, 76, 76, 93, 93, 100, 109, 109, 109, 116, 116, 120, 120, 120, 143, 143, 143, 145, 145, 145, 166, 167, 167, 168, 168, 173, 173, 173, 287, 302, 302, 307, 348], "ζ = 1/2": [35, 44, 57, 58, 59, 59, 70, 71, 72, 72, 75, 76, 81, 85, 85, 95, 98, 103, 104, 108, 108, 110, 110, 113, 120, 121, 137, 147, 148, 151, 158, 161, 162, 163, 165, 167, 171, 198, 204, 224, 246, 257, 281, 298, 298], "ζ = 1": [51, 51, 56, 56, 59, 59, 61, 66, 76, 83, 83, 87, 87, 89, 89, 89, 96, 96, 101, 101, 105, 113, 113, 113, 123, 135, 144, 144, 147, 156, 156, 158, 158, 160, 161, 164, 171, 171, 212, 242, 247, 247, 255, 291, 292]}, "(ζ, ζ, ζ)": {"ζ = 0": [0, 0, 0, 61, 61, 61, 62, 62, 62, 69, 69, 69, 76, 76, 76, 93, 93, 100, 109, 109, 109, 116, 116, 120, 120, 120, 143, 143, 143, 145, 145, 145, 166, 167, 167, 168, 168, 173, 173, 173, 287, 302, 302, 307, 348], "ζ = 1/4*": [24, 24, 44, 58, 58, 64, 65, 65, 68, 68, 72, 76, 76, 80, 80, 97, 97, 105, 106, 106, 106, 113, 117, 117, 119, 119, 141, 145, 145, 145, 157, 157, 166, 166, 169, 169, 171, 180, 180, 190, 281, 281, 286, 300, 327], "ζ = 1/2": [39, 39, 52, 52, 63, 63, 67, 69, 75, 76, 76, 79, 79, 88, 88, 96, 96, 100, 100, 109, 109, 109, 109, 109, 120, 120, 137, 146, 152, 152, 157, 157, 164, 164, 169, 170, 170, 219, 219, 240, 240, 244, 248, 299, 311]}}, "density_of_states": {"bin_width_cm-1": 20, "percent_of_modes": [0, 2, 8, 17, 13, 16, 5, 11, 13, 2, 3, 2, 3, 3, 4, 1, 0, 0]}, "mean_frequency_cm-1": 131, "mean_frequency_by_element_cm-1": {"Li": 192, "Ge": 116, "Br": 88}, "debye_temperature_of_the_mean_frequency_K": 252, "widest_gap_cm-1": 0, "zero_point_energy_meV_per_atom": 24.5, "vibrational_free_energy_meV_per_atom": {"50 K": 23, "100 K": 18, "200 K": -7, "298 K": -44, "600 K": -199, "1000 K": -464}, "vibrational_entropy_J_per_K_mol_atoms": {"50 K": 6.0, "100 K": 16.2, "200 K": 30.7, "298 K": 40.1, "600 K": 57.1, "1000 K": 69.8}, "isochoric_heat_capacity_J_per_K_mol_atoms": {"50 K": 10.7, "100 K": 18.4, "200 K": 22.8, "298 K": 23.9, "600 K": 24.7, "1000 K": 24.8}, "isochoric_specific_heat_at_298_K_J_per_g_K": 0.477, "mean_on_site_force_constant_N_per_m": {"Li": 16, "Ge": 76, "Br": 41}, "rms_displacement_along_one_axis_at_298_K_Å": {"Li": 0.204, "Ge": 0.133, "Br": 0.136}, "rms_displacement_along_one_axis_at_0_K_Å": {"Li": 0.118, "Ge": 0.051, "Br": 0.052}}, "structure": {"cell": {"a": 11.068}, "sites": [["Li", "24d", 0, 0.25, 0.25], ["Ge", "4a", 0, 0, 0], ["Br", "8c", 0.25, 0.25, 0.25], ["Br", "24e", 0.2518, 0, 0]], "relaxed_in": "r²SCAN", "starting_structure": "a calculated one from the Alexandria database"}, "ground_state": {"method": "r²SCAN", "program": "dft", "energy_above_hull_meV_per_atom": 18, "magnetic_order": "none"}, "notes_on_the_results": {"notes": ["The optical frequencies at Γ are without the shift of the longitudinal modes, which takes none above the highest.", "The zone's boundary is listed only where a wave doubles the cell. The softest mode there has 80% of its kinetic energy on Br and 18% on Ge, and moves the atoms mostly across the wavevector. Ge moves furthest.", "The spectrum has no gap wider than 6 cm⁻¹."]}, "run_times": {"this_property": ["r²SCAN single point (15 atoms, 4×4×4 k-mesh): 6 s on 4 vCPUs (AMD EPYC).", "r²SCAN single point, 33 runs: from 5 s (15 atoms, 4×4×4 k-mesh) to 68 s (60 atoms, 16 k-points) on 16 vCPUs, summing to 12 min.", "r²SCAN DFPT permittivity and Born charges with their ground state (15 atoms, 3×3×3 k-mesh, further k-points of its own for the field's response): 12 s on 4 vCPUs (AMD EPYC).", "phonopy, phonon spectrum and thermal properties from given force constants (15 atoms): 2 s on 4 vCPUs (AMD EPYC).", "phonopy, phonon density of states from given force constants (15 atoms): 2 s on 4 vCPUs (AMD EPYC).", "phonopy, phonon dispersion from given force constants (15 atoms): 1 s on 4 vCPUs (AMD EPYC).", "Together these used 3.2 vCPU-hours."]}}